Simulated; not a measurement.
{"formula": "Hf7TiO16", "space_group": "P1", "property": "point defect", "of": {"defect": "Hf vacancy", "site": ["Hf", "1a", 0.9709, 0.9864, 0.4948]}, "method": {"name": "r²SCAN supercell at one k-point, searched from several starting structures in PBEsol, corrected for its size, and set against HSE06's band edges", "program": "VASP 6.6.1, with our DFT code for the band edges and the permittivity, and pydefect 0.10.1 for the correction", "known_error": "This sort of defect wasn't checked systematically, but donors' levels deeper than 0.1 eV were 0.4 eV from measured ones on average, and anion vacancies' 0.6 eV; formation energies were 0.5 eV off for Schottky and Frenkel pairs, nearly all in halides, and a like calculation of neutral oxygen vacancies was 0.8 eV off."}, "notes": ["Only the nearest neighbours are listed, so longer bonds may be left out.", "The remaining notes are on the crystal's structure and ground state.", "In a wide-gap oxide of Ti, V, Nb, Ta, Mo or W, the gap in r²SCAN is typically 0 to 15% below the measured edge of absorption, by our tests."], "caution": "Some of these results are doubtful; see the notes after them.", "structure": {"cell": {"a": 7.06, "b": 7.124, "c": 7.235, "alpha": 118.87, "beta": 119.17, "gamma": 90.49}, "sites": [["Hf", "1a", 0, 0, 0], ["Hf", "1a", 0.0075, 0.5163, 0.0634], ["Hf", "1a", 0.0269, 0.5351, 0.5632], ["Hf", "1a", 0.4781, 0.4805, 0.4979], ["Hf", "1a", 0.4913, 0.5043, 0.9958], ["Hf", "1a", 0.5164, 0.0303, 0.5565], ["Hf", "1a", 0.9709, 0.9864, 0.4948], ["Ti", "1a", 0.5167, 0.0335, 0.071], ["O", "1a", 0.0901, 0.3517, 0.2545], ["O", "1a", 0.1578, 0.5201, 0.8902], ["O", "1a", 0.1704, 0.915, 0.8098], ["O", "1a", 0.2937, 0.1664, 0.6597], ["O", "1a", 0.3516, 0.706, 0.3921], ["O", "1a", 0.3646, 0.1249, 0.3001], ["O", "1a", 0.3793, 0.6273, 0.7487], ["O", "1a", 0.4819, 0.3355, 0.1593], ["O", "1a", 0.5891, 0.8594, 0.2433], ["O", "1a", 0.6491, 0.0246, 0.9026], ["O", "1a", 0.6568, 0.4096, 0.7998], ["O", "1a", 0.8001, 0.6686, 0.6678], ["O", "1a", 0.8363, 0.2129, 0.3938], ["O", "1a", 0.8638, 0.6293, 0.3029], ["O", "1a", 0.8755, 0.1294, 0.7555], ["O", "1a", 0.9851, 0.8443, 0.1669]], "relaxed_in": "r²SCAN", "starting_structure": "an ordered model of a disordered alloy, made by putting other elements into a structure from the Materials Project or the Crystallography Open Database and relaxing it with the learned potential PET-OMat"}, "values": {"stable_charges": null, "transition_levels": null, "formation_energy_with_fermi_level_at_valence_band_top_eV": null, "formation_energy_with_fermi_level_in_mid_gap_eV": null}, "ground_state": {"method": "r²SCAN", "program": "our DFT code", "energy_above_hull_meV_per_atom": 38, "magnetic_order": "none"}, "notes_on_the_results": {"notes": ["Charges from +4 to −4 were calculated, in a supercell of 96 atoms whose images lie 10.1 Å apart. There, at one mean-value k-point, away from Γ, VASP relaxed 88 defect structures with PBEsol, and then, with r²SCAN, the best at each charge that the defect held. A relaxation stops, often at its first step in the second functional, once it is predicted to gain under 4 meV more in the first or 8 meV in the second, and that gain is counted. One that runs out of steps may have up to 50 meV left. The size correction (after Kumagai and Oba) uses a static permittivity of 22 to 30 by axis. Of three sites it is on the one that is lowest at a charge of −4, by 0.13 and 0.17 eV in PBEsol. Its other charges were started only there, and on another site its levels may differ. Of the seven sites that Hf has, only three were calculated.", "The band edges are HSE06's, by our DFT code, 4.7 eV apart. Aligned by the mean electrostatic potential, HSE06's valence-band top lies 0.70 eV below r²SCAN's, and its conduction-band bottom 0.61 eV above r²SCAN's, whose gap is 3.43 eV with the supercell's settings. These values leave out spin–orbit coupling, which hardly changes the ground state's gap. Unless it is said below, a deep level stays put while those edges move, so its depth changes by that edge's shift.", "The defect's levels aren't settled, since at a charge of −1 and −4 a run didn't finish or didn't settle.", "The study goes on without counting those runs of the defect, so none of the numbers below is settled. As the Fermi level rises through the gap, the defect's charge goes from +4 to +3, then +1, then 0, then −2, then −4. (+4/+3) lies 0.12 eV above the valence-band top and 4.62 eV below the conduction-band bottom. (+3/+1) lies 0.80 eV above the valence-band top and 3.94 eV below the conduction-band bottom. It takes more than one electron at once (negative U), and there the charge +2 lies 0.42 eV higher. (+1/0) lies 1.36 eV above the valence-band top and 3.38 eV below the conduction-band bottom. (0/−2) lies 1.65 eV above the valence-band top and 3.10 eV below the conduction-band bottom. It takes more than one electron at once (negative U), and there the charge −1 lies 0.12 eV higher. (−2/−4) lies 1.78 eV above the valence-band top and 2.97 eV below the conduction-band bottom. It takes more than one electron at once, but there the charge −3 lies 0.04 eV higher with its hole self-trapped (and its self-interaction taken out), so near that a negative U isn't shown.", "At a charge of −4, its 7 nearest O (at first 2.02 to 2.33 Å away) move by 0.1 to 0.4 Å outwards. At a charge of −2, one O atom nearby moves 1.0 Å away from the site, and then has 1 O at 1.48 Å. At a charge of 0, one O atom nearby moves 1.0 Å, and then has 1 O at 1.50 Å, while one other O atom moves 1.0 Å away from the site, and 4 atoms have between them formed 2 O–O bonds of 1.49 Å. At a charge of +1, with one unpaired electron and 85% of the atoms' spin on two O, one O atom nearby moves 1.1 Å, and then has 1 O at 1.37 Å, while one other O atom moves 1.0 Å away from the site, and 4 atoms have between them formed 2 O–O bonds of 1.37 to 1.48 Å. At a charge of +3, with one unpaired electron and 83% of the atoms' spin on two O, one O atom nearby moves 2.8 Å, into the empty site, and then has 2 O at 1.30 to 1.44 Å, and 5 atoms have between them formed 3 O–O bonds of 1.30 to 1.48 Å.", "Formation energy, not settled: 3.57 eV with the Fermi level in mid-gap (3.11 eV at the valence-band top and −5.92 eV at the conduction-band bottom), under the conditions of growth that favour the defect most, with a chemical potential, counted from the element at 0 K, of −9.21 eV for Hf, in equilibrium with O₂ gas at 1000 K and 1 bar and solid HfO₂ from the Materials Project. Under the conditions that favour it least, it costs 5.80 eV more. Where the energy is below zero, the defect would form until it had moved the Fermi level. These energies put the crystal 38 meV per atom above its competing phases of other formulas, so it is taken as level with them, which narrows the chemical potentials' range or fixes them.", "At a charge of 0 the defect can capture an electron from the conduction-band bottom, which frees 2.98 eV. Its luminescence isn't settled, since with the atoms held the charge of −1 didn't stay on the defect, so these numbers are only for information. The atoms then move, by 3.4 amu^½ Å in mass-weighted distance, and give 2.73 eV to phonons, so the emission peaks at 0.25 eV. Of that relaxation, 0.15 eV is the correction for the cell's size, mostly for the ions' polarisation beyond it. The motion and its forces are only those within the cell. By the forces that set off that motion, the phonons' mean energy is 19 meV, and so the Huang–Rhys factor is 146. That makes the band 0.53 eV wide at half its height in the cold, and 0.90 eV at 300 K. The two states' parabolas cross 0.01 eV up, which is the classical barrier to capture without light. Any error in HSE06's gap passes into these energies. This capture is at the level (0/−1), 1.77 eV above the valence-band top and 2.98 eV below the conduction-band bottom. That isn't among the levels above, since the state at a charge of −1 misses being stable by 0.12 eV where it comes nearest. In that state, with one unpaired electron and 86% of the atoms' spin on two O, one O atom nearby moves 1.0 Å, and then has 1 O at 1.49 Å, while one other O atom moves 0.7 Å away from the site.", "At a charge of 0, −1 and −4 at least one starting structure didn't settle, or rearranged the whole cell, and is left out. At a charge of −2 or above, the vacancy's holes can bond the anions around it in many ways. So further starting structures brought those anions together, or moved one towards the empty site. The most promising new structures, if any, were also relaxed in r²SCAN, and count where it finds them clearly lower. A still lower one isn't ruled out. That near the valence-band top, and at so high a charge, (+4/+3) may not lie in the gap at all, given the error of the correction for the cell's size."]}, "run_times": {"this_property": ["Our DFT code, r²SCAN single point (24 atoms, 48 k-points): 14 s on 16 vCPUs (AMD EPYC).", "Our DFT code, HSE06 single point with band energies (24 atoms, 3×3×3 k-mesh, bands at 2 k-points): 3.2 min on 16 vCPUs (AMD EPYC).", "Our DFT code, r²SCAN single point with band energies (24 atoms, 4×4×4 k-mesh, bands at 4 k-points): 16 s on 16 vCPUs (AMD EPYC).", "Our DFT code, r²SCAN DFPT Γ-point phonons, permittivity and Born charges with their ground state (24 atoms, 48 k-points, further k-points of its own for the field's response): 3.3 min on 16 vCPUs (AMD EPYC).", "pydefect, finite-size charge corrections, 87 runs: 2 to 9 s each on 4 vCPUs, summing to 3.9 min.", "Its runs, timed or not, include those on the perfect crystal, and any on an element, but not those behind its hull of competing phases."]}}